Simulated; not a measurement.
{"formula": "Mg3Au2Zn2P4", "space_group": "P-3m1", "property": "Mössbauer parameters", "of": {"nucleus": "197Au"}, "method": {"name": "r²SCAN", "program": "dft", "known_error": "Those of linear gold(I) were 11 to 38% too small, and those of square-planar gold(III) up to 1.9 mm/s off, most of all where the measured one is near zero."}, "notes": ["Spin–orbit coupling is left out, which can move the gradients at and beside Au. In our tests it moved some heavy elements' by next to nothing, and Bi's in Bi₂Se₃ by over half.", "The line was fitted to shifts from −1.47 to +2.45 mm/s, so one outside that range may be further off."], "values": {"sites": {"Au": {"isomer_shift_mm_per_s": null, "quadrupole_splitting_mm_per_s": 5.22, "Vzz_1e21_V_per_m2": 49.2, "asymmetry": 0, "Vzz_axis": "along c"}}}, "structure": {"cell": {"a": 4.095, "c": 13.714}, "sites": [["Mg", "1a", 0, 0, 0], ["Mg", "2c", 0, 0, 0.2689], ["Au", "2d", "1/3", "2/3", 0.1274], ["Zn", "2d", "1/3", "2/3", 0.564], ["P", "2d", "1/3", "2/3", 0.3828], ["P", "2d", "1/3", "2/3", 0.8587]], "relaxed_in": "r²SCAN", "starting_structure": "a guess, made by putting other elements into a structure that a learned potential had relaxed, and scaling its cell"}, "ground_state": {"method": "r²SCAN", "program": "dft", "energy_above_hull_meV_per_atom": 151, "magnetic_order": "none"}, "notes_on_the_results": {"notes": ["The parameters are for atoms at rest. Velocities are for the γ ray of 77.3 keV. The splitting has the sign of eQVzz, for the ground level's tabulated quadrupole moment Q of +547 mb (Stone, IAEA, INDC(NDS)-0833, 2021).", "At Au the isomer shift comes out as +3.86 mm/s.", "By Löwdin's projections in the DFT code, Au's d orbitals hold 9.66 electrons, and dxy + dx²−y² − (dxz + dyz)/2 − dz² is −0.09, with z along the axis of Vzz. These counts move charge from anions to cations, so they compare only between sites with like neighbours, and to about 0.03 electron. A positive imbalance makes Vzz more positive, but uneven p orbitals, which aren't counted, often outweigh it.", "The isomer shift is against a source in Pt, from the density at the nucleus by a straight line that is fitted to the measured shifts of 12 sites. It misses those by nearly a fifth of their range, so the shift isn't given as a value."]}, "run_times": {"this_property": ["r²SCAN single point with electric field gradients (11 atoms, 1,215 k-points): 53 s on 4 vCPUs (Intel Xeon).", "r²SCAN single point with electric field gradients on a coarser k-mesh as a check (11 atoms, 576 k-points): 41 s on 4 vCPUs (Intel Xeon).", "r²SCAN single point (11 atoms, 576 k-points): 31 s on 4 vCPUs (AMD EPYC).", "Together these used 8.3 vCPU-minutes."]}}